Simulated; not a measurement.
{"formula": "Cu2NiGeO4", "space_group": "Fmm2", "property": "electric field gradients and quadrupole couplings", "method": {"name": "r²SCAN+U (U = 2.4 eV on Ni)", "program": "our DFT code", "known_error": "In our tests on 74 crystals, none a known magnet or with a U, 83 quadrupole couplings lay typically 10% from the measured ones, but small ones can be far off, and in four salts with nearly degenerate d orbitals Fe's Mössbauer splittings were mostly 1.6 to 3 times too large."}, "notes": ["The gradients are for atoms at rest. Vzz is the tensor's principal value of largest size. A coupling is the size of eQVzz/h, for the isotope's tabulated quadrupole moment Q (Stone, IAEA, INDC(NDS)-0833, 2021). A site's number counts its element's sites in the structure's order.", "The gradient at Ni is less sure than the known error says. In our repeats of gradients over 0.3 × 10²¹ V/m² that passed our other checks, our DFT code's and VASP's sizes differed by over a quarter at 17 of 48 sites of Ni and 12 of 44 of Ir, against 4% of all others.", "The gradients are those of the magnetic state, whose order, uneven filling of the orbitals or slight distortion can give a site a gradient or an asymmetry that the structure's symmetry forbids. Where it makes a site's atoms differ, the largest is given. An NQR line leaves out the hyperfine field of that order, which would split it.", "The remaining notes are on the crystal's structure and ground state.", "r²SCAN binds monovalent Cu in oxides too weakly against divalent Cu and the metal, by about 0.1 eV for each Cu atom in our test against measurement. So it makes Cu₂O unstable against CuO and Cu, though the real one is stable.", "r²SCAN+U can choose the wrong magnetic order, or give one to a crystal that really has none."], "caution": "Some of these results are doubtful; see the notes after them.", "values": {"sites": {"Cu": {"Vzz_1e21_V_per_m2": 3.13, "asymmetry": 0.51, "Vzz_axis": "at 49° to its shortest bond (to O)", "isotope": "63Cu", "quadrupole_coupling_size_MHz": 16.6, "highest_NQR_line_MHz": 8.68}, "Ni": {"Vzz_1e21_V_per_m2": -8.95, "asymmetry": 0.28, "isotope": "61Ni", "quadrupole_coupling_size_MHz": 35.1, "highest_NQR_line_MHz": 17.8}, "Ge": {"Vzz_1e21_V_per_m2": 2.44, "asymmetry": 0.87, "isotope": "73Ge", "quadrupole_coupling_size_MHz": 11.6, "highest_NQR_line_MHz": 1.81}, "O1": {"Vzz_1e21_V_per_m2": 7.85, "asymmetry": 0.34, "isotope": "17O", "quadrupole_coupling_size_MHz": 4.86, "highest_NQR_line_MHz": 1.43}, "O2": {"Vzz_1e21_V_per_m2": 6.48, "asymmetry": 0.55, "isotope": "17O", "quadrupole_coupling_size_MHz": 4.01, "highest_NQR_line_MHz": 1.14}}}, "structure": {"cell": {"a": 6.141, "b": 6.515, "c": 9.265}, "sites": [["Cu", "8b", 0.25, 0.25, 0], ["Ni", "4a", 0, 0, 0.2225], ["Ge", "4a", 0, 0, 0.7597], ["O", "8c", 0, 0.2193, 0.6481], ["O", "8d", 0.2441, 0, 0.8617]], "relaxed_in": "r²SCAN+U (U = 2.4 eV on Ni)", "starting_structure": "a calculated one from the Alexandria database"}, "ground_state": {"method": "r²SCAN+U", "program": "our DFT code", "energy_above_hull_meV_per_atom": 217, "magnetic_order": "ferromagnetic", "kind_of_order_is_decided_in_this_method": false}, "notes_on_the_results": {"notes": ["By Löwdin's projections, Cu's d orbitals hold 9.79 electrons, and dxy + dx²−y² − (dxz + dyz)/2 − dz² is 0.00, with z along the axis of Vzz. These counts move charge from anions to cations, so they compare only between sites with like neighbours, and to about 0.03 electron. A positive imbalance makes Vzz more positive, but uneven p orbitals, which aren't counted, often outweigh it.", "At Ni, Ge, O1 and O2, a coarser mesh of k-points may change the gradient by up to a quarter, or by 0.04 × 10²¹ V/m² where it is small.", "Where the asymmetry is near 1, Vzz's sign and axis say little.", "The remaining notes are on the crystal's structure and ground state.", "Another structure of this formula, one built by analogy with a form of Cu₂NiSnO₄, in space group P2/m, lies 210 meV per atom below the crystal.", "The magnetic order is undecided, since the lowest states are too close to rank with confidence.", "The electrons with a U may settle in several states, and this is the lowest that a search found in this cell.", "The crystal comes out as a metal with its U, which suits insulators: a U favours moments, and an order of charges or orbitals that would open a gap can be missed."]}, "run_times": {"this_property": ["Our DFT code, r²SCAN+U single point with electric field gradients, 2 runs (8 atoms, spin-polarised): 81 s (2,025 k-points) and 2.5 min (4,500 k-points) on 16 vCPUs (AMD EPYC).", "Our DFT code, r²SCAN+U single point (8 atoms, 1,024 k-points, spin-polarised): 49 s on 16 vCPUs (AMD EPYC).", "Together these used 74 vCPU-minutes."]}}